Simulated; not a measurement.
{"formula": "La12Si6Bi", "space_group": "Im-3", "property": "electric field gradients and quadrupole couplings", "method": {"name": "r²SCAN", "program": "dft", "known_error": "In our tests on 74 crystals, none a known magnet or with a U, 83 quadrupole couplings lay typically 10% from the measured ones, but small ones can be far off, and in four salts with nearly degenerate d orbitals Fe's Mössbauer splittings were mostly 1.6 to 3 times too large."}, "notes": ["The gradients are for atoms at rest. Vzz is the tensor's principal value of largest size. A coupling is the size of eQVzz/h, for the isotope's tabulated quadrupole moment Q (Stone, IAEA, INDC(NDS)-0833, 2021).", "Spin–orbit coupling is left out, which can move the gradients at and beside Bi. In our tests it moved some heavy elements' by next to nothing, and Bi's in Bi₂Se₃ by over half.", "The gradients are those of the magnetic state, whose order, uneven filling of the orbitals or slight distortion can give a site a gradient or an asymmetry that the structure's symmetry forbids. Where it makes a site's atoms differ, the largest is given. An NQR line leaves out the hyperfine field of that order, which would split it."], "caution": "Some of these results are doubtful; see the notes after them.", "values": {"sites": {"La": {"Vzz_1e21_V_per_m2": 9.14, "asymmetry": 0.19, "Vzz_axis": "along ⟨100⟩", "isotope": "139La", "quadrupole_coupling_size_MHz": 45.5, "highest_NQR_line_MHz": 9.72}, "Si": {"Vzz_1e21_V_per_m2": -1.89, "asymmetry": 0.18}, "Bi": {"Vzz_1e21_V_per_m2": 0.0}}}, "structure": {"cell": {"a": 10.527}, "sites": [["La", "24g", 0, 0.1909, 0.2968], ["Si", "12e", 0.1112, 0, 0.5], ["Bi", "2a", 0, 0, 0]], "relaxed_in": "r²SCAN", "starting_structure": "a calculated one from the Alexandria database"}, "ground_state": {"method": "r²SCAN", "program": "dft", "energy_above_hull_meV_per_atom": 65, "magnetic_order": "ferromagnetic", "kind_of_order_is_decided_in_this_method": false}, "notes_on_the_results": {"notes": ["At Si, a coarser mesh of k-points may change the gradient by up to a quarter, or by 0.04 × 10²¹ V/m² where it is small.", "The remaining notes are on the crystal's structure and ground state.", "The magnetic order is undecided, since a rougher run with opposed spins, which are slight within the atomic spheres, ended near or below parallel spins and wasn't followed up. DFT often gives a metal weak moments that the real one lacks, so this one's may not be real."]}, "run_times": {"this_property": ["r²SCAN single point with electric field gradients, 2 runs (19 atoms, spin-polarised): 37 s (6×6×6 k-mesh) and 44 s (7×7×7 k-mesh) on 16 vCPUs (AMD EPYC)."]}}